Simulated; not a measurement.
{"formula": "MgCrO4·5H2O", "space_group": "P-1", "property": "spin–orbit splittings at the band edges", "method": {"name": "r²SCAN with spin–orbit coupling", "program": "dft", "known_error": "In our tests on 11 semiconductors with no atom heavier than tellurium, r²SCAN's split-off energies were typically 5% under the measured ones (in Carrier and Wei, arXiv:cond-mat/0403409), while its gaps are usually too narrow, and its spin splittings have had only one test against measurement (Sakano et al., arXiv:1205.3005)."}, "notes": ["The bands, and so the gap, were made self-consistent with spin–orbit coupling, with no atom moved.", "The crystal has an inversion, which with time reversal keeps every level twofold, so no band's spins are split.", "Coordinates of k are in the reciprocal axes of the conventional cell.", "The remaining notes are on the crystal's structure and ground state.", "In a chromate or an alkali metal's vanadate, the gap in r²SCAN+rVV10 can be too wide, as four were by 15 to 23% in our tests."], "structure": {"cell": {"a": 6.11, "b": 6.273, "c": 10.49, "alpha": 76.34, "beta": 82.02, "gamma": 71}, "sites": [["Mg", "1a", 0, 0, 0], ["Mg", "1g", 0, 0.5, 0.5], ["Cr", "2i", 0.3567, 0.0278, 0.7102], ["O", "2i", 0.0316, 0.2309, 0.4176], ["O", "2i", 0.1507, 0.1919, 0.0713], ["O", "2i", 0.1753, 0.7021, 0.1235], ["O", "2i", 0.1756, 0.2865, 0.6643], ["O", "2i", 0.2775, 0.9189, 0.8611], ["O", "2i", 0.3034, 0.5393, 0.4042], ["O", "2i", 0.3461, 0.4524, 0.8669], ["O", "2i", 0.3572, 0.8589, 0.614], ["O", "2i", 0.3804, 0.9514, 0.2934], ["H", "2i", 0.1038, 0.8147, 0.5907], ["H", "2i", 0.1072, 0.6607, 0.2113], ["H", "2i", 0.1669, 0.1252, 0.3793], ["H", "2i", 0.2251, 0.2948, 0.0091], ["H", "2i", 0.2503, 0.1125, 0.1441], ["H", "2i", 0.2698, 0.4432, 0.7939], ["H", "2i", 0.3434, 0.6552, 0.1312], ["H", "2i", 0.2945, 0.6155, 0.8715], ["H", "2i", 0.3441, 0.682, 0.3698], ["H", "2i", 0.4413, 0.4075, 0.3962]], "relaxed_in": "r²SCAN+rVV10", "starting_structure": "a measured one from the Crystallography Open Database"}, "values": {"r²SCAN_gap_without_the_coupling_eV": 3.35, "r²SCAN_gap_with_the_coupling_eV": 3.35, "valence_top_at": "near k = (0.49, 0.49, 0.49)", "conduction_bottom_at": "zone-boundary point k = (0.5, 0, 0)", "valence_spin_splitting_meV": 0, "valence_spin_splitting_coefficient_α_eV_Å": 0, "conduction_spin_splitting_meV": 0, "conduction_spin_splitting_coefficient_α_eV_Å": 0}, "ground_state": {"method": "r²SCAN+rVV10", "program": "dft", "energy_above_hull_meV_per_atom": 0, "magnetic_order": "none"}, "notes_on_the_results": {"notes": ["Without the coupling, neither edge is a threefold level that lies clear of the other bands, so no split-off energy is given."]}, "run_times": {"this_property": ["r²SCAN single point, 2 runs (42 atoms): 10 s (32 k-points) and 17 s (108 k-points) on 16 vCPUs (AMD EPYC).", "r²SCAN single point with band energies, 2 runs (42 atoms, 32 k-points): 8 s (bands at 30 k-points) and 18 s (bands at 108 k-points) on 16 vCPUs (AMD EPYC).", "r²SCAN+SOC single point with band energies (42 atoms, 32 k-points, with a search for the band edges over many further k-points): 31 s on 16 vCPUs (AMD EPYC).", "Together these used 22 vCPU-minutes."]}}